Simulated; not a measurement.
{"formula": "Y6PdSb2", "space_group": "P-62m", "property": "Bader charges", "method": {"name": "r²SCAN+rVV10, with Bader's analysis of the density", "program": "our DFT code", "known_error": "In our tests on over 100 crystals, our DFT code's and VASP's mean charges of an element differed by 0.01 e in the median, and by about 0.3 e at most, in perchlorates, where our DFT code's match a calculation with all the electrons."}, "notes": ["A Bader charge is not an oxidation state: in a salt it's usually smaller, and in an alloy it also counts how the atoms share the space.", "Our own script averages the atoms' charges, and gives any maximum of the density on a bond between two like atoms of a non-metal or metalloid to those atoms.", "Electrons between the atoms, as in an electride, count as an atom's unless the density has a maximum there.", "The values leave out spin–orbit coupling.", "The remaining notes are on the crystal's structure and ground state.", "r²SCAN+rVV10 can give a metal moments that are too large, or that the real one lacks, and can choose the wrong order."], "structure": {"cell": {"a": 8.314, "c": 4.117}, "sites": [["Y", "3f", 0.4068, 0, 0], ["Y", "3g", 0.7558, 0, 0.5], ["Pd", "1a", 0, 0, 0], ["Sb", "2d", "1/3", "2/3", 0.5]], "relaxed_in": "r²SCAN+rVV10", "starting_structure": "a calculated one from the Alexandria database"}, "values": {"mean_charges_e": {"Y": 1.26, "Pd": -3.11, "Sb": -2.24}, "mean_basin_volumes_Å3": {"Y": 20.3, "Pd": 39.6, "Sb": 42.6}}, "ground_state": {"method": "r²SCAN+rVV10", "program": "our DFT code", "energy_above_hull_meV_per_atom": 0, "magnetic_order": "ferromagnetic"}, "run_times": {"this_property": ["Our DFT code, r²SCAN+rVV10 single point with Bader charges (9 atoms, 432 k-points, spin-polarised): 44 s on 16 vCPUs (AMD EPYC)."]}}